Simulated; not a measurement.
{"material": "amorphous La₀.₉Zr₀.₁O₁.₅₅ on GaN", "family": "amorphous insulators on GaN and silicon carbide", "design": {"channel": "GaN", "host": "La", "guest": "Zr", "share": 0.1, "nitrogen": 0}, "what": "one cell of amorphous La₀.₉Zr₀.₁O₁.₅₅", "formula": "La32Zr4O56", "method": "Quenched from the melt with the learned potential PET-MAD, which also gave the vibrations, and relaxed with its cell in r²SCAN (our DFT code). The gap with vibrations is from one snapshot, so its difference from the gap at rest is noisy. A gap is at Γ. It passes over one filled level for every 20 anions, and up to as many empty ones that are spread over fewer than ten atoms. The optical permittivity is from r²SCAN in VASP.", "check_against_measurements": {"summary": "Barriers for holes were compared with 18 photoemission values from three groups, mostly of simple oxides on GaN. A change of insulator within one group's values was 0.63 eV off, against 1.03 eV for predicting no change, but among the metal oxides alone it was hardly better than predicting no change. Barriers for electrons failed the same check (1.6 eV off, no better than no change), and oxynitrides, the interface's own dipole and the other properties are unchecked.", "properties": {"barrier for holes": {"bar": "missed, with an error in a change of 0.63 eV, where 0.5 was allowed and predicting no change gives 1.03", "least_change_taken_as_resolved": "0.65 eV"}}, "failed": {"barrier for electrons": "an error in a change of 1.63 eV, against a bar of 0.50 and 1.60 for predicting no change"}}, "known_limit": "Against 12 measured cases on GaN and SiC, ten of this method's conduction edges were within about 0.8 eV, as often high as low. MgO's was about 3 eV too low, and that of an oxide of Al and Ti 1.5 eV too high. So a change in the barrier for electrons between insulators was no better than predicting none.", "caveats": ["By our own rule, a cell is partly crystallised if its cations' strongest Bragg peak is over half a perfect crystal's. Glassy ones have 0.15 to 0.4 of it, and some lie between.", "The hybrid's gaps of these glasses can miss those of real films by about 2 eV either way. Silica's is 9.9 eV against a measured 8.9 (Afanas'ev and Stesmans, 2000), and MgO's barriers on GaN are 2.3 eV for holes and 0.1 for electrons, against a measured 1.2 and 2.8 (Supardan and colleagues, 2019)."], "quench_ps": 13.8, "partly_crystallised": false, "density_g_cm3": 5.834, "optical_permittivity_zz": 4.12, "gap_ev": {"r2scan": 3.735, "hse06": 4.736, "dielectric_dependent_pbe0": 5.413, "dielectric_dependent_pbe0_with_vibrations": 4.994}, "cations": {"La": {"anions_around": 6.188, "median_bond_angstrom": 2.446}, "Zr": {"anions_around": 6.0, "median_bond_angstrom": 2.118}}, "largest_force_left_ev_angstrom": 0.027, "structure_from_learned_potential": {"lattice_angstrom": [[11.727, 0.0, 0.0], [0.0, 11.727, 0.0], [0.0, 0.0, 11.727]], "sites_fractional": [["O", 0.7082, 0.6317, 0.0364], ["La", 0.1451, 0.6804, 0.5395], ["O", 0.4568, 0.8999, 0.998], ["O", 0.9559, 0.5869, 0.5388], ["O", 0.6256, 0.2194, 0.439], ["O", 0.5887, 0.1424, 0.2048], ["O", 0.5167, 0.3668, 0.0427], ["La", 0.782, 0.65, 0.4204], ["La", 0.7615, 0.7888, 0.1656], ["La", 0.2874, 0.7281, 0.8573], ["O", 0.4641, 0.1266, 0.0081], ["O", 0.196, 0.4217, 0.5756], ["Zr", 0.6564, 0.1762, 0.6087], ["La", 0.864, 0.6873, 0.7102], ["O", 0.2982, 0.5428, 0.7857], ["O", 0.4922, 0.3992, 0.7836], ["O", 0.3452, 0.6322, 0.509], ["La", 0.5608, 0.5354, 0.1491], ["O", 0.949, 0.8687, 0.0997], ["La", 0.0515, 0.7821, 0.2554], ["Zr", 0.6191, 0.4041, 0.4486], ["O", 0.592, 0.9119, 0.2229], ["O", 0.6969, 0.8933, 0.008], ["O", 0.288, 0.3959, 0.1355], ["O", 0.8894, 0.623, 0.2256], ["La", 0.2156, 0.0046, 0.414], ["O", 0.7819, 0.4223, 0.3728], ["O", 0.1866, 0.7724, 0.0403], ["La", 0.8825, 0.9652, 0.4616], ["O", 0.4699, 0.8966, 0.4857], ["La", 0.3637, 0.2842, 0.6497], ["La", 0.0448, 0.8614, 0.9223], ["La", 0.8779, 0.5094, 0.0291], ["O", 0.1438, 0.6038, 0.3475], ["O", 0.8714, 0.8264, 0.3342], ["O", 0.603, 0.9467, 0.7975], ["La", 0.5536, 0.0358, 0.371], ["O", 0.6976, 0.0222, 0.5433], ["La", 0.8365, 0.3683, 0.7444], ["O", 0.0963, 0.8431, 0.4508], ["O", 0.3014, 0.7991, 0.2519], ["La", 0.0804, 0.262, 0.5167], ["O", 0.0736, 0.517, 0.1236], ["O", 0.6936, 0.3518, 0.6053], ["La", 0.7485, 0.2552, 0.2426], ["O", 0.6346, 0.6744, 0.281], ["La", 0.9749, 0.0694, 0.147], ["O", 0.8336, 0.0912, 0.2949], ["O", 0.5103, 0.1511, 0.6861], ["O", 0.4086, 0.6127, 0.0032], ["O", 0.1294, 0.3436, 0.3161], ["La", 0.5864, 0.7533, 0.9127], ["La", 0.9815, 0.4816, 0.3221], ["O", 0.9766, 0.0525, 0.9386], ["O", 0.2237, 0.9715, 0.8908], ["O", 0.1113, 0.7028, 0.7524], ["O", 0.6619, 0.6744, 0.743], ["La", 0.2919, 0.943, 0.12], ["Zr", 0.5869, 0.0125, 0.0785], ["O", 0.5612, 0.3778, 0.2817], ["O", 0.9269, 0.5304, 0.8326], ["La", 0.2539, 0.6176, 0.1478], ["O", 0.4544, 0.4026, 0.5182], ["La", 0.4557, 0.7354, 0.3656], ["O", 0.8811, 0.844, 0.8151], ["La", 0.7879, 0.0124, 0.8635], ["Zr", 0.1204, 0.3465, 0.1248], ["O", 0.1401, 0.3737, 0.9387], ["La", 0.4234, 0.2449, 0.1801], ["O", 0.4038, 0.5714, 0.2677], ["La", 0.4106, 0.0262, 0.8378], ["La", 0.4867, 0.5667, 0.6639], ["O", 0.3114, 0.2178, 0.829], ["O", 0.0382, 0.0861, 0.4581], ["La", 0.1244, 0.1758, 0.8783], ["O", 0.0223, 0.2958, 0.7155], ["O", 0.1216, 0.9727, 0.2348], ["O", 0.6126, 0.5748, 0.5015], ["O", 0.249, 0.1692, 0.5346], ["O", 0.3641, 0.0697, 0.2773], ["La", 0.6038, 0.8521, 0.6301], ["O", 0.7694, 0.3736, 0.9282], ["O", 0.1397, 0.1777, 0.0812], ["O", 0.7104, 0.1232, 0.012], ["La", 0.6074, 0.266, 0.9049], ["La", 0.3533, 0.4171, 0.9301], ["La", 0.299, 0.4632, 0.4005], ["O", 0.7861, 0.796, 0.5585], ["O", 0.7575, 0.1824, 0.7507], ["O", 0.934, 0.3315, 0.1571], ["O", 0.4424, 0.7632, 0.7532], ["La", 0.1113, 0.4834, 0.7586]]}, "structure_after_r2scan": {"lattice_angstrom": [[11.654, -0.211, -0.0], [-0.211, 12.042, 0.103], [-0.0, 0.103, 11.578]], "sites_fractional": [["O", 0.7044, 0.6291, 0.0498], ["La", 0.1627, 0.672, 0.5349], ["O", 0.4606, 0.9008, 0.0057], ["O", 0.9642, 0.584, 0.5293], ["O", 0.5374, 0.2067, 0.5106], ["O", 0.5822, 0.1481, 0.211], ["O", 0.5197, 0.3655, 0.0571], ["La", 0.7863, 0.6413, 0.4284], ["La", 0.7627, 0.7868, 0.1683], ["La", 0.2825, 0.7248, 0.8426], ["O", 0.4648, 0.1178, 0.0099], ["O", 0.1998, 0.4124, 0.568], ["Zr", 0.6496, 0.1447, 0.6379], ["La", 0.8707, 0.696, 0.7089], ["O", 0.3, 0.5469, 0.7705], ["O", 0.5119, 0.4115, 0.7885], ["O", 0.3698, 0.639, 0.5063], ["La", 0.5794, 0.511, 0.1886], ["O", 0.9504, 0.8639, 0.0924], ["La", 0.0552, 0.7777, 0.2563], ["Zr", 0.6151, 0.3689, 0.4602], ["O", 0.5871, 0.9142, 0.2355], ["O", 0.6903, 0.8951, 0.0093], ["O", 0.2882, 0.4074, 0.1281], ["O", 0.8917, 0.6237, 0.2383], ["La", 0.2151, 0.0002, 0.4222], ["O", 0.7194, 0.4067, 0.3173], ["O", 0.1877, 0.77, 0.0208], ["La", 0.8696, 0.9706, 0.4488], ["O", 0.4522, 0.9036, 0.4852], ["La", 0.3773, 0.2748, 0.643], ["La", 0.0493, 0.8709, 0.9161], ["La", 0.8789, 0.5115, 0.0218], ["O", 0.1543, 0.6011, 0.3425], ["O", 0.8774, 0.8304, 0.3288], ["O", 0.6265, 0.9888, 0.7519], ["La", 0.5356, 0.0507, 0.3798], ["O", 0.6882, 0.023, 0.5251], ["La", 0.8264, 0.3664, 0.7336], ["O", 0.1162, 0.8299, 0.4501], ["O", 0.2971, 0.7967, 0.2376], ["La", 0.0851, 0.2553, 0.513], ["O", 0.0749, 0.5238, 0.1227], ["O", 0.7365, 0.2877, 0.5653], ["La", 0.7601, 0.2464, 0.1884], ["O", 0.6375, 0.6762, 0.302], ["La", 0.9866, 0.0624, 0.1486], ["O", 0.839, 0.0979, 0.2777], ["O", 0.5133, 0.1703, 0.7427], ["O", 0.4044, 0.6251, 0.98], ["O", 0.1338, 0.3474, 0.3137], ["La", 0.5759, 0.7411, 0.9292], ["La", 0.9925, 0.4836, 0.3215], ["O", 0.982, 0.0565, 0.9396], ["O", 0.225, 0.9883, 0.8949], ["O", 0.1031, 0.7026, 0.7415], ["O", 0.6514, 0.6914, 0.7509], ["La", 0.2906, 0.9453, 0.113], ["Zr", 0.5854, 0.0113, 0.0896], ["O", 0.4862, 0.3621, 0.3159], ["O", 0.9178, 0.5301, 0.8184], ["La", 0.2586, 0.6218, 0.1383], ["O", 0.4616, 0.4195, 0.5334], ["La", 0.4546, 0.7545, 0.3495], ["O", 0.8879, 0.8562, 0.8021], ["La", 0.7928, 0.0136, 0.8733], ["Zr", 0.1199, 0.3552, 0.118], ["O", 0.1303, 0.3829, 0.9352], ["La", 0.4042, 0.2407, 0.1756], ["O", 0.4144, 0.5842, 0.2573], ["La", 0.4173, 0.0133, 0.8364], ["La", 0.5016, 0.5607, 0.6602], ["O", 0.3047, 0.2537, 0.8298], ["O", 0.0355, 0.0767, 0.4604], ["La", 0.1274, 0.1868, 0.8763], ["O", 0.0114, 0.301, 0.7082], ["O", 0.1239, 0.9659, 0.2362], ["O", 0.6708, 0.5125, 0.5439], ["O", 0.2454, 0.1604, 0.5465], ["O", 0.3535, 0.0648, 0.2747], ["La", 0.5974, 0.8511, 0.6264], ["O", 0.7735, 0.3703, 0.945], ["O", 0.1446, 0.1899, 0.0836], ["O", 0.7144, 0.1207, 0.0256], ["La", 0.6018, 0.2652, 0.9115], ["La", 0.361, 0.4285, 0.9248], ["La", 0.318, 0.4621, 0.3926], ["O", 0.7797, 0.7914, 0.5527], ["O", 0.7545, 0.1878, 0.774], ["O", 0.9393, 0.3426, 0.1533], ["O", 0.4404, 0.8172, 0.7697], ["La", 0.1095, 0.4765, 0.7467]]}, "run_times": ["r²SCAN and HSE06 on the channel's crystal in our DFT code (4 atoms): 11 s on 16 vCPUs (Intel Xeon).", "melt, quench and vibrations of the glass with PET-MAD, 6 runs (92 atoms): 1,346 to 2,226 s each on 4 vCPUs (AMD EPYC).", "r²SCAN relaxation of the glass in our DFT code, 6 runs (92 atoms): 296 to 988 s each on 16 vCPUs (AMD EPYC, Intel Xeon).", "levels of the glass in our DFT code, once with HSE06 and twice with dielectric-dependent PBE0, 6 runs (92 atoms): 270 to 587 s each on 16 vCPUs (AMD EPYC, Intel Xeon).", "melt and quench of the insulator on the channel with PET-MAD, 10 runs (274 atoms): 1,052 to 1,967 s each on 16 vCPUs (AMD EPYC).", "r²SCAN relaxation of the stack in our DFT code, 10 runs (364 atoms): 692 to 1,546 s each on 16 vCPUs (AMD EPYC, Intel Xeon)."]}